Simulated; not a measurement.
{"formula": "MgZrCl6", "space_group": "P-31c", "property": "lattice thermal conductivity", "of": {"temperature_K": 300}, "method": {"name": "the phonons' Boltzmann equation with three-phonon, four-phonon and isotope scattering, and wave-like tunnelling between branches, on forces from r²SCAN+rVV10", "program": "The DFT code, phono3py 4.13 and FourPhonon 1.3, with our own scripts for the force constants", "known_error": "In our test of r²SCAN+rVV10 near 300 K on 14 crystals of layers or chains, and none of molecules, it was typically a factor of 1.4 from the measured value, and mostly too high."}, "notes": ["The crystal is taken as perfectly ordered, and any mixing of its elements on one kind of site, as in a solid solution, would usually lower the conductivity, and greatly if their masses differ widely.", "The conductivity is a mean over directions, for the perfect lattice as it is at 0 K, whether or not that survives to this temperature.", "The force constants were fitted to the forces in 84 randomly displaced supercells, with Born charges found by perturbation theory with r²SCAN.", "Across weak bonds the value is the least sure: in three layered crystals, other random supercells moved it by 11 to 24%, and the ratio of the best direction to the worst by up to 37%.", "The strongest bonds set the cubic forces' share, which says little of a loosely held atom.", "The carriers' medians are weighted by the heat that each mode carries, and that of the free path needn't be the product of the other two. These medians follow whichever modes still carry the heat, so more scattering can raise them.", "The carriers' speed along a direction is only its part that way, and the figures that name no direction are of the mean.", "Branches are counted from the lowest at each wavevector.", "The phonons' mesh has 405 wavevectors, and a listed mode's share of the heat is that of all its equivalent wavevectors together. The modes nearest Γ also stand for the longer waves that the mesh misses, so their shares, and those of the lowest frequencies, depend on the mesh. The four-phonon rates are sampled at random, so the lifetime and share of a mode that is scattered mostly that way can be far off.", "Tunnelling between branches is in the conductivity, and is left out of the shares of the heat and of the medians.", "Wavevectors q are in the reciprocal axes of the conventional cell.", "The remaining notes are on the crystal's structure and ground state.", "The gap of a halide in r²SCAN+rVV10 is typically 25 to 35% too narrow, by our tests."], "structure": {"cell": {"a": 6.328, "c": 11.719}, "sites": [["Mg", "2a", 0, 0, 0.25], ["Zr", "2c", "1/3", "2/3", 0.25], ["Cl", "12i", 0.0228, 0.3358, 0.1294]], "relaxed_in": "r²SCAN+rVV10", "starting_structure": "a calculated one, made by putting other elements into a structure from the Materials Project or the Crystallography Open Database and relaxing it with the learned potential PET-OMat"}, "values": {"conductivity_W_per_m_K": 1.8, "conductivity_by_axis_W_per_m_K": {"a": 2.3, "b": 2.3, "c": 0.66}, "isotopically_pure_conductivity_W_per_m_K": 1.8, "conductivity_in_100_nm_grains_W_per_m_K": 1.4, "conductivity_by_axis_within_one_100_nm_grain_W_per_m_K": {"a": 1.8, "b": 1.8, "c": 0.54}, "frequency_below_which_heat_is_carried_in_100_nm_grains_cm-1": {"50%": 45, "90%": 88}, "percent_of_heat_by_the_lowest_three_branches_in_100_nm_grains": 52, "lattice_thermal_diffusivity_mm2_per_s": 1.2, "isochoric_heat_capacity_MJ_per_m3_K": 1.5, "heat_carriers": {"median_free_path_nm": 17, "median_speed_km_per_s": 2.1, "median_lifetime_ps": 7.0, "percent_of_heat_capacity_that_carries_half_the_heat": 1.6}, "heat_carriers_along_the_best_direction": {"median_speed_km_per_s": 1.8, "median_lifetime_ps": 6.8, "percent_of_heat_capacity_that_carries_half_the_heat": 0.98}, "heat_carriers_along_the_worst_direction": {"median_speed_km_per_s": 1.4, "median_lifetime_ps": 9.5, "percent_of_heat_capacity_that_carries_half_the_heat": 0.46}, "frequency_below_which_heat_is_carried_cm-1": {"50%": 39, "90%": 83}, "percent_of_heat_by_frequency_cm-1": {"0 to 20": 12, "20 to 40": 39, "40 to 60": 27, "60 to 80": 11, "80 to 100": 5, "100 to 120": 1, "120 to 140": 2, "over 140": 4}, "percent_of_heat_by_branch": {"1": 16, "2": 18, "3": 24, "4": 10, "5": 12, "6": 6, "7 to 48": 14}, "modes_that_carry_the_most_heat": [{"branch": 3, "at": "q = (1/9, 0, 0)", "equivalent_wavevectors": 6, "frequency_cm-1": 27, "speed_km_per_s": 3.9, "lifetime_ps": 33, "percent_of_heat": 8.8}, {"branch": 3, "at": "q = (1/9, 0, 1/5)", "equivalent_wavevectors": 12, "frequency_cm-1": 29, "speed_km_per_s": 3.6, "lifetime_ps": 15, "percent_of_heat": 5.8}, {"branch": 2, "at": "q = (1/9, 0, 0)", "equivalent_wavevectors": 6, "frequency_cm-1": 15, "speed_km_per_s": 2.1, "lifetime_ps": 40, "percent_of_heat": 3.2}, {"branch": 1, "at": "q = (1/9, 0, 1/5)", "equivalent_wavevectors": 12, "frequency_cm-1": 17, "speed_km_per_s": 1.9, "lifetime_ps": 22, "percent_of_heat": 2.6}, {"branch": 2, "at": "q = (1/9, 0, 1/5)", "equivalent_wavevectors": 12, "frequency_cm-1": 18, "speed_km_per_s": 2.1, "lifetime_ps": 18, "percent_of_heat": 2.5}, {"branch": 5, "at": "q = (2/9, 0, 1/5)", "equivalent_wavevectors": 12, "frequency_cm-1": 53, "speed_km_per_s": 3.4, "lifetime_ps": 6.8, "percent_of_heat": 1.9}, {"branch": 4, "at": "q = (1/9, 1/9, 0)", "equivalent_wavevectors": 6, "frequency_cm-1": 45, "speed_km_per_s": 3.4, "lifetime_ps": 11, "percent_of_heat": 1.7}, {"branch": 3, "at": "q = (1/9, 0, 2/5)", "equivalent_wavevectors": 12, "frequency_cm-1": 28, "speed_km_per_s": 2.2, "lifetime_ps": 14, "percent_of_heat": 1.6}], "heat_capacity_weighted_anharmonic_linewidth_percent_of_frequency": 3.5, "cubic_forces_at_classical_thermal_displacements_percent_of_harmonic": 20, "four_phonon_percent_of_heat_carrying_phonons_scattering": 15, "tunnelling_percent_of_conductivity": 10}, "ground_state": {"method": "r²SCAN+rVV10", "program": "dft", "energy_above_hull_meV_per_atom": 0, "magnetic_order": "none"}, "notes_on_the_results": {"notes": ["The conductivity would be 20% higher without four-phonon scattering, and 3% lower in the relaxation-time approximation.", "Our own correction for the longest sound waves, which phono3py's mesh samples poorly, gives 10% of the conductivity.", "The grains' walls are taken to scatter every phonon. The conductivity in grains includes 0.18 W/(m K) of tunnelling, which was calculated again with the walls' scattering added to the modes' widths. The values by axis within one grain include tunnelling.", "Tunnelling isn't calculated again for the mean values without four-phonon scattering and with one isotope of each element, but is held at 0.18 W/(m K).", "By the fitted force constants, the lowest optical mode at Γ is 28 cm⁻¹, moving the atoms mostly perpendicular to c, with 63% of its kinetic energy on Cl and 29% on Zr; and the lowest mode of the waves that double the cell, at A, is 19 cm⁻¹, moving the atoms mostly perpendicular to c, with 64% of its kinetic energy on Cl and 29% on Zr. Under 40 cm⁻¹ the fit can be off by tens of cm⁻¹, and can hide a weak instability. A mode can be low because its atoms are heavy, so these shares needn't show which atom is held most loosely.", "A separate calculation of its harmonic spectrum, by frozen waves, found no imaginary mode at its own wavevectors."]}, "run_times": {"this_property": ["Drawing of randomly displaced supercells: 1 s on 4 vCPUs (AMD EPYC).", "r²SCAN+rVV10 single point, 80 runs: from 5 s (48 atoms, 4 k-points) to 27 s (80 atoms, 2 k-points) on 16 vCPUs, summing to 16 min.", "r²SCAN+rVV10 single point, 8 runs: from 11 s (48 atoms, 2 k-points) to 37 s (64 atoms, 1 k-point) on 4 vCPUs (Intel Xeon), summing to 3.9 min.", "r²SCAN DFPT permittivity and Born charges with their ground state (16 atoms, 32 k-points, further k-points of its own for the field's response): 18 s on 16 vCPUs (Intel Xeon).", "phono3py and FourPhonon, phonon Boltzmann transport with three-phonon scattering and randomly sampled four-phonon processes, after a fit of force constants to given forces (16 atoms, 405 three-phonon q-points): 2.6 min on 16 vCPUs (AMD EPYC).", "Together these used 5.4 vCPU-hours."]}}